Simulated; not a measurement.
{"step": "CH3C(CH2)NC(CH2)NC(CH3)CH3* → CH3C(CH2)NC(CH2)NC(CH2)CH3* + H*", "face": "η₂-CuAl(001)", "about": "Part of a network of reactions for the thermal atomic layer deposition of CuAl on itself. The slab was cut from the crystal at rev-vdW-DF2's lattice (a = 12.064, b = 4.085, c = 6.914 Å), and is 11.3 Å thick, with its lowest 70% of atoms held and Al and Cu outermost. That cell is monoclinic, with β = 124.9°. In rev-vdW-DF2 it had the lowest surface energy of 43 endings of 6 low-index faces that aren't polar, each in its smallest cell, at chemical potentials midway between those of the film's equilibria with its two neighbouring solids. In rev-vdW-DF2's tests of this slab with Cl, CO and an adatom, a finer k-mesh than the energies' moved an energy of adsorption by up to 0.02 eV (1.6%), a wider cell (where the site was the same) by 0.01 eV (1.1%), and more held layers by 0.05 eV (3.6%), where the percentages are of those energies' mean size. The film is taken to be this form of the crystal, though it may grow in another, or be amorphous.", "method": "Plane-wave PAW DFT in our DFT code. rev-vdW-DF2 made the structures and vibrations, from starts that learned potentials proposed, and r²SCAN+rVV10, optB88-vdW and RPBE are single points on those structures. optB88-vdW is close kin to rev-vdW-DF2, so their agreement shows little, and RPBE has no dispersion, so it binds large fragments too weakly. A star marks what is adsorbed. Each fragment is alone in its cell on a clean face, where a film that grows is crowded and rough. Energies are electronic, with no zero-point energy unless they say so. The slab is Al72Cu66, with its lowest 96 atoms held, in a cell of 1.48 nm² by 30 Å, with a dipole correction. Its k-mesh is 2×2 shifted for structures and 3×3 shifted for energies, which are extrapolated from a Gaussian smearing of 0.2 eV. Each energy had a search for lower electronic states. rev-vdW-DF2's also tested for a magnet, and the other methods have spin only where it found one. Wavenumbers are with the slab held still, so by the reduced mass the stretch of a bond to one of its atoms is too low, by up to about half where that atom is much the lighter. Reactants and products are each at their lowest found, and apart, from runs that aren't among those timed here. Atoms count as bonded within 1.22 times the sum of their covalent radii plus 0.1 Å, and hollows of different stacking aren't told apart.", "search": "The learned potential PET-MAD began 18 scans and 40 guesses with the bonds half made, and refined the lowest, which it also tried at 24 other places. Another learned potential climbed from 32 copies of the lowest tops. DFT tried 4 of the lowest paths, and a lower one may exist. Moves between sites and conformers are taken to be faster than the step. One calculator jumped between all these structures, which is the likely cause of any warning on its trajectory's energy.", "known_errors": ["Against 15 barriers of small molecules on Ru, Rh, Ir and NiAl, derived from measurements (three are those of functionals that match molecular beams, one of them RPBE), the mean absolute error was 0.41 eV (46% of the mean size) in rev-vdW-DF2, 0.50 (55%) in r²SCAN+rVV10, 0.35 (39%) in optB88-vdW and 0.16 (18%) in RPBE. On average rev-vdW-DF2 put the 7 from the gas 0.56 eV (77%) too low, the 5 splittings on the surface 0.29 eV (31%) too low and the 3 recombinations 0.28 eV (22%) too high. In rev-vdW-DF2, 29 differences between them of over 0.2 eV (0.87 on average) were 58% off, and 86% had the right sign. So rev-vdW-DF2 missed our pass mark (0.2 eV and 25%, with differences under 50% off and 85% right in sign). RPBE met it. Trends between faces are barely tested. No measured case had a halogen, a precursor or a large ligand, or was on Mo or a silicide.", "A random 162 steps were searched again on PET-MAD alone, about three times as hard and from another seed. In rev-vdW-DF2 its top was over 0.1 eV lower (about 14% of a typical barrier) in 24, and that much higher in 11. Only 10 of the lower ones were converged saddles that lead to the products, and those were at most 0.5 eV lower.", "As a test of the program alone, VASP made r²SCAN+rVV10 single points on the same structures for 1099 steps of smaller fragments without spin. Its barriers differed from our DFT code's by a mean 0.004 eV (0.6% of their mean size), and by at most 0.03."], "outcome": "The top is a saddle that was converged on DFT's forces, with a negative curvature along its mode. DFT relaxations from its two sides gave the structures before and after it. Those could stop at 0.05 eV/Å, so either may be a shelf and no true minimum.", "top_above_the_reactants_eV": {"rev-vdW-DF2": 1.06, "r²SCAN+rVV10": 1.14, "optB88-vdW": 1.05, "RPBE": 0.93, "range": "0.21 eV, 20% of their mean size (0.09 eV without RPBE)"}, "reaction_energy_eV": {"rev-vdW-DF2": 0.14, "r²SCAN+rVV10": 0.12, "optB88-vdW": 0.04, "RPBE": 0.04, "range": "0.10 eV, of values near zero (0.10 eV without RPBE)", "signs": "agree"}, "rates": {"about": "By transition-state theory, at kT/h over the highest in free energy of the top and the two sides, with no tunnelling, diffusion or count of equivalent paths. Where two fragments meet, a constant is per site, and is to be multiplied by both coverages. The adsorbate's atoms vibrate harmonically on a rigid slab, with imaginary modes and those under 50 cm⁻¹ raised to that, which understates the entropy of what is loosely bound.", "°C": [200, 300, 400], "forward": {"rev-vdW-DF2_zero_point_change_to_the_top_eV": -0.18, "rev-vdW-DF2_prefactor_over_the_top_at_300_°C_per_s": "2.1e+13", "log10_rate_constant_per_s": {"rev-vdW-DF2": [3.9, 5.6, 6.8], "r²SCAN+rVV10": [3.0, 4.9, 6.2], "optB88-vdW": [3.9, 5.6, 6.9], "RPBE": [5.3, 6.8, 7.8], "range": [2.3, 1.9, 1.6], "range_without_RPBE": [0.9, 0.7, 0.7]}}, "backward": {"rev-vdW-DF2_zero_point_change_to_the_top_eV": -0.04, "rev-vdW-DF2_prefactor_over_the_top_at_300_°C_per_s": "4.7e+12", "log10_rate_constant_per_s": {"rev-vdW-DF2": [3.4, 5.0, 6.2], "r²SCAN+rVV10": [2.2, 4.0, 5.3], "optB88-vdW": [2.4, 4.2, 5.5], "RPBE": [3.6, 5.2, 6.3], "range": [1.4, 1.2, 1.0], "range_without_RPBE": [1.2, 1.0, 0.9]}}}, "in_rev-vdW-DF2": {"apart": {"CH3C(CH2)NC(CH2)NC(CH3)CH3*": "C to 1 Al (×2); N to 1 Al (×2); C to 1 Cu", "CH3C(CH2)NC(CH2)NC(CH2)CH3*": "C to 1 Al (×2); N to 1 Al (×2)", "H*": "H to 1 Al"}, "along_the_path": {"before": {"eV_against_the_top_on_the_structures_mesh": -0.61, "parting_C16–H17_Å": 1.11, "bonded": "C to 1 Al; N to 1 Al (×2)"}, "top": {"eV_against_the_top_on_the_structures_mesh": 0.0, "parting_C16–H17_Å": 1.57, "bonded": "C to 1 Al; N to 1 Al (×2); C to 1 Cu; H to 1 Al"}, "after": {"eV_against_the_top_on_the_structures_mesh": -0.67, "parting_C16–H17_Å": 3.31, "bonded": "C to 1 Al; N to 1 Al (×2); H to 1 Al"}}, "at_the_top": {"bonds_to_the_slab_Å": {"C1–Al(s)": [2.12], "N9–Al(s)": [1.96], "C11–Cu(s)": [2.27], "N14–Al(s)": [2.04], "H17–Al(s)": [1.75]}, "own_bonds_Å": {"C1–C4": 1.43, "C4–C5": 1.5, "C4–N9": 1.34, "N9–C10": 1.42, "C10–C11": 1.41, "C10–N14": 1.37, "N14–C15": 1.4, "C15–C16": 1.39, "C15–C20": 1.5}, "bader_charge_e": -1.99, "bader_charges_e": {"C1": -0.5, "C4": 0.52, "C5": 0.02, "N9": -1.4, "C10": 0.74, "C11": -0.15, "N14": -1.36, "C15": 0.37, "C16": -0.05, "C20": 0.03}, "work_function_eV": {"clean": 4.1, "with_it": 3.55}, "d_band_centre_of_the_bonded_atoms_when_clean_eV": -3.42, "largest_move_of_a_slab_atom_Å": 0.44, "wavenumbers_cm-1": "956i 70 86 101 122 152 164 181 196 197 237 253 302 319 329 366 380 454 474 493 518 564 614 643 658 671 706 799 828 846 851 869 922 964 993 996 1002 1003 1039 1086 1096 1160 1253 1281 1294 1328 1338 1345 1364 1399 1414 1419 1431 1439 1451 1463 1514 2913 2918 2945 2960 2977 3004 3023 3042 3047 3061 3089 3138", "structure_Å": "C1 0.00 0.00 2.11; H2 0.72 -0.40 2.83; H3 -0.71 -0.76 1.76; C4 -0.61 1.23 2.50; C5 0.04 2.03 3.59; H6 0.63 1.38 4.24; H7 -0.69 2.59 4.19; H8 0.72 2.78 3.14; N9 -1.69 1.68 1.85; C10 -2.30 2.92 2.19; C11 -3.70 2.90 2.29; H12 -4.22 3.81 2.57; H13 -4.15 1.98 2.69; N14 -1.49 4.03 2.10; C15 -1.67 5.11 2.96; C16 -0.98 6.29 2.77; H17 -1.76 7.27 1.81; H18 -0.10 6.30 2.12; H19 -0.95 7.00 3.61; C20 -2.61 5.01 4.14; H21 -2.64 4.00 4.55; H22 -2.28 5.71 4.92; H23 -3.65 5.29 3.88; Al(s) 1.00 0.24 0.25; Al(s) -2.40 1.15 0.09; Cu(s) -4.46 2.67 0.16; Al(s) -0.43 4.09 0.35; Al(s) -1.63 7.97 0.21"}}, "notes": ["Whatever has over nine atoms other than H is in a wider cell than the rest. Each energy is taken against its own cell's clean slab."], "run_times": ["a search for a fragment's poses with the learned potential PET-MAD (161 atoms): 2,145 s on 16 vCPUs (AMD EPYC).", "a search for a step's saddles with the learned potential PET-MAD (161 atoms): 2,940 s on 16 vCPUs (Intel Xeon).", "rev-vdW-DF2 search for a saddle and its ends in our DFT code, with the learned potential PET-MAD choosing the steps, 2 runs (161 atoms): 926 to 2,248 s each on 16 vCPUs (AMD EPYC).", "rev-vdW-DF2 relaxation of a slab in our DFT code (138 atoms): 83 s on 16 vCPUs (AMD EPYC).", "rev-vdW-DF2 single point on a slab in our DFT code, with a search for lower electronic states, 3 runs (138 to 161 atoms): 58 to 892 s each on 16 vCPUs (AMD EPYC, Intel Xeon).", "r²SCAN+rVV10 single point on a slab in our DFT code, with a search for lower electronic states, 2 runs (138 to 161 atoms): 311 to 372 s each on 16 vCPUs (AMD EPYC).", "optB88-vdW single point on a slab in our DFT code, with a search for lower electronic states, 2 runs (138 to 161 atoms): 238 to 310 s each on 16 vCPUs (Intel Xeon).", "RPBE single point on a slab in our DFT code, with a search for lower electronic states, 2 runs (138 to 161 atoms): 68 to 166 s each on 16 vCPUs (AMD EPYC, Intel Xeon).", "searches for saddles and their ends with a learned potential, and not DFT (161 atoms): 30 s on one shared H100.", "rev-vdW-DF2 force constants of an adsorbate by finite differences in our DFT code, 4 runs (161 atoms): 1,043 to 2,614 s each on 16 vCPUs (AMD EPYC, Intel Xeon)."]}